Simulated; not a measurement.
{"series": "Cd through openings in monolayer 1H-WS₂", "what_changes": "the opening", "about": "These values are gathered from the members' own records, and the series may have further members that aren't given here. A pair of members is compared in the methods that have both. The methods disagree on it if two put it in opposite orders, each by more than any stated margin, and it's otherwise too close to tell if one is within that margin. Signs are counted likewise. A percentage is null where the mean size is within the margin. Agreement between methods doesn't show that they're right.", "quantities": [{"quantity": "the barrier for one neutral atom to pass through, from where it lands on the upper face (0 where it falls into the opening; a low one can hide a deep trap, as it leaves out the energy to get away), in eV", "methods_and_checks": ["Plane-wave PAW DFT in our DFT code, on a neutral, free-standing sheet. r²SCAN+rVV10 (in TaS₂ and NbS₂, rev-vdW-DF2) relaxed the minima and paths, which the learned potential PET-MAD-S 1.6 proposed, and the other functionals are single points at its structures. The barriers are unchecked, as we found no measured one for a metal's passage through a known opening. Against related measurements, mostly on supported sheets or bulk crystals, r²SCAN+rVV10 missed two of our marks. Taking a top under the free atom's energy plus 0.3 eV as passable, it gave 4 of 5 reported outcomes (3 of them inferred with DFT's help), but not the only one that was blocked, Au at bilayer silica. For K on graphene it gave a binding 46% (0.46 eV) stronger, and a height just over 7% lower, than those on graphite, against marks of 25% and 7%. It met our marks on 6 bond lengths in graphene's holes (1.2% off on average; 4 are EXAFS fits of N-doped carbon powders) and on adatoms' sites and magnetism (5 of 6 right, but not Co's site). The search can miss a lower path or minimum. A second one, with other random starts and twice the effort, moved 5 of 58 random cases' barriers by over 0.1 eV: one down by 0.4 eV (53%), and four up by 8 to 14%. Another learned potential led DFT to a barrier over 0.1 eV lower in 2 of 27 (by 4 to 5%), and to such a deeper minimum in 1 of 28 (by 7% of its binding). Cells about twice as large moved 10 barriers by 0.05 eV on average (1.5% of their mean, but 45% of the smallest), and their binding energies by up to 7%, though the cases that depend most on the k-mesh weren't among them. In 4 cases VASP, on the same structures, differed by up to 0.02 eV in the barrier (at most 8%) and up to 0.13 eV in the binding energy (29% of that one)."], "members": [{"member": "O in place of one S of the upper face", "r²SCAN+rVV10": 8.34, "HSE06+rVV10": 8.05, "rev-vdW-DF2": 8.67, "RPBE": 9.25}, {"member": "no defect", "r²SCAN+rVV10": 8.61, "HSE06+rVV10": 8.41, "rev-vdW-DF2": 8.95, "RPBE": 9.7}, {"member": "one S vacancy in the upper face", "note": "In r²SCAN+rVV10 the cell's moment is 2 μB at the upper landing and 0 at the top, so the barrier assumes that the spin changes freely on the way.", "r²SCAN+rVV10": 6.84, "HSE06+rVV10": 6.76, "rev-vdW-DF2": 6.71, "RPBE": 6.89}, {"member": "one W vacancy", "note": "From above the atom relaxes as far as it does from below, so no barrier was found on the way in. What holds it back is the depth of its minimum. In r²SCAN+rVV10 the opening holds the atom 2.3 eV more tightly than the perfect sheet does, so getting away costs more than passing.", "r²SCAN+rVV10": 0.0}, {"member": "two S vacancies, one in each face and as close as they can be", "r²SCAN+rVV10": 4.98, "HSE06+rVV10": 4.66, "rev-vdW-DF2": 5.37, "RPBE": 6.1}, {"member": "two neighbouring S vacancies in the upper face", "note": "In r²SCAN+rVV10 the cell's moment is 2 μB at the upper landing and 0 at the top, so the barrier assumes that the spin changes freely on the way.", "r²SCAN+rVV10": 5.6, "HSE06+rVV10": 5.69, "rev-vdW-DF2": 5.6, "RPBE": 5.96}, {"member": "a vacancy of one W and three of its S neighbours (cut from the upper face)", "note": "In r²SCAN+rVV10 the opening holds the atom 0.9 eV more tightly than the perfect sheet does, so getting away costs more than passing.", "r²SCAN+rVV10": 0.49, "HSE06+rVV10": 0.47, "rev-vdW-DF2": 0.56, "RPBE": 0.59}, {"member": "two neighbouring empty S columns", "r²SCAN+rVV10": 3.07, "HSE06+rVV10": 3.18, "rev-vdW-DF2": 3.18, "RPBE": 3.48}, {"member": "a vacancy of one W and all its six S neighbours", "note": "From above the atom relaxes as far as it does from below, so no barrier was found on the way in. What holds it back is the depth of its minimum. In r²SCAN+rVV10 the opening holds the atom 4.1 eV more tightly than the perfect sheet does, so getting away costs more than passing. ", "r²SCAN+rVV10": 0.0}], "agreement": {"margin": 0.1, "all methods": {"on_each_member's_sign": {"agree": 7, "disagree": 0}, "on_each_pair's_order": {"agree": 20, "disagree": 1}}, "HSE06+rVV10 against r²SCAN+rVV10": {"on_each_member's_sign": {"agree": 7, "disagree": 0}, "on_each_pair's_order": {"agree": 21, "disagree": 0}, "mean_difference": -0.101, "mean_absolute_difference_as_percent_of_the_mean_size": 2.9, "mean_absolute_difference_in_changes_between_members_as_percent_of_their_mean_size": 6.1}, "rev-vdW-DF2 against r²SCAN+rVV10": {"on_each_member's_sign": {"agree": 7, "disagree": 0}, "on_each_pair's_order": {"agree": 21, "disagree": 0}, "mean_difference": 0.159, "mean_absolute_difference_as_percent_of_the_mean_size": 3.6, "mean_absolute_difference_in_changes_between_members_as_percent_of_their_mean_size": 6.8}, "RPBE against r²SCAN+rVV10": {"on_each_member's_sign": {"agree": 7, "disagree": 0}, "on_each_pair's_order": {"agree": 20, "disagree": 1}, "mean_difference": 0.577, "mean_absolute_difference_as_percent_of_the_mean_size": 10.7, "mean_absolute_difference_in_changes_between_members_as_percent_of_their_mean_size": 15.6}}}, {"quantity": "the atom's binding energy in the deepest minimum that was found at the opening with the sheet's atoms in their places, from the free atom (positive where it binds), in eV", "methods_and_checks": ["Plane-wave PAW DFT in our DFT code, on a neutral, free-standing sheet. r²SCAN+rVV10 (in TaS₂ and NbS₂, rev-vdW-DF2) relaxed the minima and paths, which the learned potential PET-MAD-S 1.6 proposed, and the other functionals are single points at its structures. The barriers are unchecked, as we found no measured one for a metal's passage through a known opening. Against related measurements, mostly on supported sheets or bulk crystals, r²SCAN+rVV10 missed two of our marks. Taking a top under the free atom's energy plus 0.3 eV as passable, it gave 4 of 5 reported outcomes (3 of them inferred with DFT's help), but not the only one that was blocked, Au at bilayer silica. For K on graphene it gave a binding 46% (0.46 eV) stronger, and a height just over 7% lower, than those on graphite, against marks of 25% and 7%. It met our marks on 6 bond lengths in graphene's holes (1.2% off on average; 4 are EXAFS fits of N-doped carbon powders) and on adatoms' sites and magnetism (5 of 6 right, but not Co's site). The search can miss a lower path or minimum. A second one, with other random starts and twice the effort, moved 5 of 58 random cases' barriers by over 0.1 eV: one down by 0.4 eV (53%), and four up by 8 to 14%. Another learned potential led DFT to a barrier over 0.1 eV lower in 2 of 27 (by 4 to 5%), and to such a deeper minimum in 1 of 28 (by 7% of its binding). Cells about twice as large moved 10 barriers by 0.05 eV on average (1.5% of their mean, but 45% of the smallest), and their binding energies by up to 7%, though the cases that depend most on the k-mesh weren't among them. In 4 cases VASP, on the same structures, differed by up to 0.02 eV in the barrier (at most 8%) and up to 0.13 eV in the binding energy (29% of that one)."], "members": [{"member": "O in place of one S of the upper face", "r²SCAN+rVV10": 0.38, "HSE06+rVV10": 0.35, "rev-vdW-DF2": 0.27, "RPBE": -0.23}, {"member": "no defect", "r²SCAN+rVV10": 0.21, "HSE06+rVV10": 0.22, "rev-vdW-DF2": 0.16, "RPBE": -0.15}, {"member": "one S vacancy in the upper face", "r²SCAN+rVV10": 0.33, "HSE06+rVV10": 0.4, "rev-vdW-DF2": -0.18, "RPBE": -0.8}, {"member": "one W vacancy", "r²SCAN+rVV10": 2.49, "HSE06+rVV10": 2.88, "rev-vdW-DF2": 1.61, "RPBE": 0.81}, {"member": "two S vacancies, one in each face and as close as they can be", "r²SCAN+rVV10": 0.31, "HSE06+rVV10": 0.32, "rev-vdW-DF2": 0.22, "RPBE": -0.18}, {"member": "two neighbouring S vacancies in the upper face", "r²SCAN+rVV10": 0.37, "HSE06+rVV10": 0.46, "rev-vdW-DF2": -0.11, "RPBE": -0.73}, {"member": "a vacancy of one W and three of its S neighbours (cut from the upper face)", "r²SCAN+rVV10": 1.07, "HSE06+rVV10": 1.1, "rev-vdW-DF2": 0.63, "RPBE": -0.02}, {"member": "two neighbouring empty S columns", "r²SCAN+rVV10": 0.66, "HSE06+rVV10": 0.89, "rev-vdW-DF2": 0.17, "RPBE": -0.51}, {"member": "a vacancy of one W and all its six S neighbours", "r²SCAN+rVV10": 4.32, "HSE06+rVV10": 4.38, "rev-vdW-DF2": 3.79, "RPBE": 3.21}], "agreement": {"margin": 0.1, "all methods": {"on_each_member's_sign": {"agree": 2, "disagree": 6, "too_close_to_tell": 1}, "on_each_pair's_order": {"agree": 23, "disagree": 7, "too_close_to_tell": 6}}, "HSE06+rVV10 against r²SCAN+rVV10": {"on_each_member's_sign": {"agree": 9, "disagree": 0}, "on_each_pair's_order": {"agree": 29, "disagree": 0, "too_close_to_tell": 7}, "mean_difference": 0.0956, "mean_absolute_difference_as_percent_of_the_mean_size": 9.1, "mean_absolute_difference_in_changes_between_members_as_percent_of_their_mean_size": 10.3}, "rev-vdW-DF2 against r²SCAN+rVV10": {"on_each_member's_sign": {"agree": 7, "disagree": 2}, "on_each_pair's_order": {"agree": 24, "disagree": 2, "too_close_to_tell": 10}, "mean_difference": -0.398, "mean_absolute_difference_as_percent_of_the_mean_size": 35.3, "mean_absolute_difference_in_changes_between_members_as_percent_of_their_mean_size": 22.2}, "RPBE against r²SCAN+rVV10": {"on_each_member's_sign": {"agree": 2, "disagree": 6, "too_close_to_tell": 1}, "on_each_pair's_order": {"agree": 23, "disagree": 5, "too_close_to_tell": 8}, "mean_difference": -0.971, "mean_absolute_difference_as_percent_of_the_mean_size": 86.2, "mean_absolute_difference_in_changes_between_members_as_percent_of_their_mean_size": 33.9}}}]}